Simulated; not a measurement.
{"material": "amorphous Zr₅₄Ta₂₁Y₁₄Si₁₁", "family": "amorphous metals", "design": {"base": "Zr", "second": "Ta", "second_percent": 21, "third": "Si", "third_percent": 11, "fourth": "Y", "fourth_percent": 14}, "nominal_atomic_percent": {"Si": 11.0, "Ta": 21.0, "Y": 14.0, "Zr": 54.0}, "method": "One cell of this glass, which learned potentials quenched from the melt and DFT then relaxed. One cell's values scatter about the glass's. So fast a quench leaves more disorder than a real glass has, and the composition may really crystallise or unmix. VASP then calculated the cells in r²SCAN at one k-point, without spin. A cell counts as relaxed if no force is over 0.15 eV/Å. For the moduli, our DFT code relaxed the atoms of this cell further, to a tolerance of 0.01 eV/Å, in r²SCAN at one k-point, at VASP's volume and with spin treated as in VASP. No atom moved by more than 0.13 Å. Our DFT code then relaxed the atoms again under each of six strains, at ±1%. A cell gives no moduli if an atom then moves by over 0.15 Å. One k-point is coarse for a metal, so a finer mesh could move the moduli either way. The moduli are Voigt's averages, an upper bound. Neighbours are counted within the mean of their solid-angle shells, and their means are over the atoms. The mean bond length averages each kind of bond's median. The formation energy is from the elements' crystals and molecules, whose runs had their own cutoff and k-meshes, with no correction.", "check_against_measurements": {"summary": "Against measurements on amorphous metals, this method's mean error, and its root-mean-square error in a change, were: density 3% high and 9% (31 cases); Young's modulus 9% low and 17% (58 cases, and 2 with no value). Over amorphous materials of all sorts, they were 1% high and 2% for 50 bond lengths, and 1% high and 13% for 53 coordination numbers. No formation energy or thermal conductivity was compared. Magnetisations were compared almost only for alloys rich in Fe, Co and Ni. The spins start parallel, so a dilute alloy can keep a moment here and really be no ferromagnet, as Co₄₅Y₅₅ did, with 0.12 T. Moduli for which DFT relaxed the atoms under strain, as here, weren't compared with measurements. In those that were, a learned potential proposed how the atoms shift, which relaxes them less fully, and so gives stiffer values. So this record's method is probably further below measured moduli, on average, than that comparison shows.", "properties": {"density": {"bar": "missed, with an error in a change of 9%, against a bar of 5.5% and 80% for predicting no change", "least_change_taken_as_resolved": "10%"}, "Young's modulus": {"bar": "unchecked", "least_change_taken_as_resolved": "22%"}}}, "atoms_in_the_cell": {"Si": 11, "Ta": 20, "Y": 14, "Zr": 53}, "density_g_per_cm3": 7.572, "youngs_modulus_gpa": 75.999, "mean_coordination": 12.143, "mean_bond_length_angstrom": 3.166, "formation_energy_ev_per_atom": -0.028, "bulk_modulus_gpa": 92.462, "shear_modulus_gpa": 27.879, "failures": [], "structure_from_the_learned_potential": {"cubic_cell_side_angstrom": 13.022, "positions_angstrom": {"Si": [[0.176, 1.437, 3.754], [3.854, 12.895, 9.51], [6.942, 10.368, 9.338], [4.668, 4.3, 3.428], [9.259, 9.016, 1.714], [10.044, 11.545, 6.216], [8.24, 4.878, 11.002], [10.91, 4.42, 1.056], [2.9, 11.446, 0.219], [0.239, 5.121, 0.229], [12.244, 2.084, 11.296]], "Ta": [[12.052, 12.699, 2.274], [2.331, 8.497, 4.155], [8.067, 5.586, 6.624], [8.383, 3.475, 0.355], [1.813, 11.739, 7.916], [2.55, 5.545, 4.492], [5.027, 2.422, 1.474], [6.221, 6.31, 12.002], [5.034, 12.786, 1.458], [1.08, 6.772, 11.511], [9.314, 4.321, 8.649], [0.71, 9.478, 12.295], [9.43, 0.735, 7.886], [6.345, 11.697, 3.816], [4.857, 9.352, 5.251], [2.452, 11.17, 10.702], [2.039, 9.56, 6.442], [12.059, 12.57, 7.717], [10.986, 0.164, 10.124], [6.503, 8.204, 0.907]], "Y": [[8.987, 6.457, 0.291], [8.23, 9.08, 11.682], [0.304, 2.467, 1.049], [5.018, 8.242, 10.033], [11.974, 2.753, 8.392], [11.779, 8.746, 3.556], [10.233, 1.036, 0.184], [8.945, 7.219, 9.244], [3.567, 8.46, 12.695], [12.101, 9.323, 7.356], [11.683, 7.514, 0.496], [9.493, 5.903, 3.619], [3.14, 4.726, 0.718], [9.232, 8.655, 5.916]], "Zr": [[11.138, 0.807, 5.28], [9.629, 10.726, 8.767], [1.709, 8.67, 9.325], [2.467, 2.863, 3.902], [0.542, 6.889, 5.906], [1.387, 7.415, 1.677], [4.205, 2.6, 9.23], [7.128, 11.162, 6.559], [5.997, 6.361, 4.847], [1.213, 0.825, 9.657], [7.461, 11.113, 1.05], [0.069, 11.54, 4.895], [10.932, 10.724, 0.182], [12.554, 10.937, 10.17], [8.552, 12.058, 11.197], [3.313, 11.747, 4.874], [4.378, 7.142, 2.637], [0.194, 5.898, 8.931], [5.324, 11.284, 11.606], [12.817, 5.308, 3.018], [7.097, 2.682, 7.504], [1.431, 1.148, 6.274], [4.678, 3.948, 6.229], [7.982, 0.689, 5.345], [7.299, 3.535, 4.143], [0.99, 10.486, 2.048], [3.457, 5.576, 10.061], [6.522, 8.23, 7.35], [5.082, 1.391, 4.097], [6.676, 0.951, 12.392], [6.462, 5.133, 1.615], [6.272, 5.32, 8.969], [5.71, 3.614, 11.706], [0.362, 12.66, 12.616], [11.136, 4.756, 11.236], [8.876, 2.237, 10.471], [3.43, 0.997, 12.122], [9.728, 3.338, 5.888], [4.414, 10.556, 8.113], [6.592, 0.146, 9.166], [12.821, 3.712, 5.327], [9.489, 11.396, 3.467], [2.193, 0.194, 2.296], [1.376, 3.726, 10.919], [4.579, 0.596, 6.943], [3.562, 7.063, 6.957], [11.748, 8.116, 10.471], [4.374, 10.108, 2.313], [2.025, 4.088, 7.395], [10.941, 6.003, 6.844], [10.512, 2.585, 3.01], [7.738, 0.996, 2.315], [7.221, 8.918, 3.544]]}}, "structure_relaxed_by_dft": {"cubic_cell_side_angstrom": 12.995, "positions_angstrom": {"Si": [[0.244, 1.35, 3.787], [3.806, 12.862, 9.547], [6.908, 10.345, 9.331], [4.632, 4.343, 3.421], [9.225, 9.073, 1.597], [9.987, 11.552, 6.244], [8.221, 4.906, 10.996], [10.809, 4.297, 1.037], [2.935, 11.472, 0.224], [0.265, 5.116, 0.252], [12.229, 2.06, 11.304]], "Ta": [[12.071, 12.634, 2.245], [2.093, 8.81, 4.189], [8.05, 5.498, 6.667], [8.256, 3.469, 0.352], [1.759, 11.669, 7.88], [2.444, 5.459, 4.47], [4.997, 2.465, 1.456], [6.245, 6.403, 11.949], [5.032, 12.771, 1.469], [1.134, 6.672, 11.452], [9.371, 4.346, 8.658], [0.653, 9.373, 12.157], [9.384, 0.725, 7.937], [6.437, 11.655, 3.768], [4.919, 9.351, 5.225], [2.46, 11.087, 10.719], [2.24, 9.493, 6.557], [12.018, 12.563, 7.723], [10.968, 0.142, 10.122], [6.452, 8.26, 0.943]], "Y": [[8.946, 6.428, 0.358], [8.222, 9.115, 11.671], [0.338, 2.466, 1.081], [4.88, 8.273, 10.048], [11.989, 2.7, 8.394], [11.684, 8.718, 3.452], [10.189, 1.058, 0.199], [8.829, 7.268, 9.295], [3.493, 8.413, 12.745], [12.12, 9.373, 7.193], [11.667, 7.482, 0.464], [9.485, 5.927, 3.659], [3.152, 4.835, 0.767], [9.118, 8.719, 5.925]], "Zr": [[11.159, 0.755, 5.293], [9.583, 10.647, 8.753], [1.624, 8.581, 9.299], [2.606, 2.708, 3.979], [0.508, 6.841, 5.86], [1.408, 7.351, 1.834], [4.151, 2.6, 9.188], [7.028, 11.249, 6.539], [6.146, 6.361, 4.751], [1.196, 0.784, 9.68], [7.507, 11.181, 0.979], [0.069, 11.489, 4.794], [10.903, 10.717, 0.018], [12.542, 10.891, 10.129], [8.48, 12.117, 11.102], [3.309, 11.726, 4.846], [4.32, 7.226, 2.835], [0.175, 5.718, 8.918], [5.329, 11.232, 11.65], [12.668, 5.248, 2.997], [7.117, 2.623, 7.447], [1.464, 1.057, 6.29], [4.754, 3.999, 6.218], [8.133, 0.707, 5.255], [7.238, 3.532, 4.069], [0.945, 10.398, 1.923], [3.42, 5.56, 9.829], [6.398, 8.14, 7.373], [5.226, 1.25, 4.189], [6.626, 0.998, 12.376], [6.375, 5.225, 1.609], [6.282, 5.221, 8.914], [5.638, 3.684, 11.653], [0.367, 12.606, 12.56], [11.16, 4.7, 11.262], [8.851, 2.277, 10.446], [3.437, 1.036, 12.114], [9.749, 3.407, 5.787], [4.442, 10.569, 8.134], [6.532, 0.222, 9.221], [12.856, 3.695, 5.326], [9.571, 11.408, 3.462], [2.183, 0.159, 2.274], [1.433, 3.677, 10.976], [4.549, 0.557, 6.972], [3.566, 6.986, 6.783], [11.722, 7.99, 10.295], [4.298, 10.096, 2.376], [2.041, 4.049, 7.266], [10.898, 6.122, 6.963], [10.589, 2.517, 3.054], [7.705, 1.026, 2.294], [7.299, 8.926, 3.551]]}}, "run_times": ["tight r²SCAN relaxation in our DFT code, 6 runs (98 to 102 atoms): 35 to 88 s each on 16 vCPUs (AMD EPYC).", "r²SCAN relaxations in our DFT code at a strain of each sign, 27 runs (98 to 102 atoms): 76 to 233 s each on 16 vCPUs (AMD EPYC, Intel Xeon)."]}